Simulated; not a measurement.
{"formula": "K2Cr4O13", "space_group": "Pc", "property": "orbital make-up of the electronic states", "method": {"name": "r²SCAN, with Löwdin's projections of the states", "program": "our DFT code", "known_error": "In our tests on 61 crystals, our DFT code and VASP agreed within 0.05 eV on a centre and 1 point on a share nine times in ten, but another choice of orbitals often changes a share by 10 to 60% of itself, and typically moves a centre by 0.1 eV, or by 0.3 for an early metal's d and 0.7 for a metal's p."}, "notes": ["Our DFT code projects the states on free atoms' orbitals, made orthogonal by Löwdin's method, and our own script averages over energy, so counts and shares are approximate.", "A shell's centre is the mean energy of the middle 80% of its filled states, over all its element's atoms, and its marks are the means around their 10% and 90% points. Its count includes its share of the bonds, so a formally empty shell has one too.", "What a shell has below the lowest energy that is counted, as in the 2s bands of N, O and F, is left out, so its count can be short.", "Energies are from the valence-band top, and states are counted down to −12 eV, or −17 for K 3p. A shell may have gaps between its marks, so its centre is a mean and needn't be a level. Weight in a distant band can pull a mark far out, and the centre too.", "The shares of the highest filled and the lowest empty state are means over any states that are degenerate with them. Those within 0.3 eV can differ, since a flatter band nearby can outweigh that state.", "The rest of the states lies in shells that aren't named, such as most elements' outer s, or in no orbital, as between the atoms. Most metals' empty p shells aren't projected on, so their neighbours' counts and shares take in part of that weight.", "The remaining notes are on the crystal's structure and ground state.", "The gap in r²SCAN is typically 20 to 30% too narrow, by our tests."], "values": {"filled_shells": {"K 3p": {"electrons_per_atom": 6.0, "centre_eV": -10.5, "lower_mark_eV": -10.6, "upper_mark_eV": -10.4}, "Cr 3d": {"electrons_per_atom": 3.9, "centre_eV": -3.66, "lower_mark_eV": -4.9, "upper_mark_eV": -2.5}, "O 2p": {"electrons_per_atom": 4.6, "centre_eV": -2.2, "lower_mark_eV": -4.4, "upper_mark_eV": -0.4}}, "shares_within_0.3_eV_of_the_valence_band_top_percent": {"O 2p": 99, "the rest": 1}, "shares_within_0.3_eV_of_the_conduction_band_bottom_percent": {"Cr 3d": 56, "O 2p": 40, "the rest": 4}, "shares_of_the_highest_filled_state_percent": {"O 2p": 99, "the rest": 1}, "shares_of_the_lowest_empty_state_percent": {"Cr 3d": 57, "O 2p": 38, "the rest": 4}}, "structure": {"cell": {"a": 8.648, "b": 7.507, "c": 9.29, "beta": 93.08}, "sites": [["K", "2a", 0, 0.0967, 0], ["K", "2a", 0.2545, 0.3991, 0.6345], ["Cr", "2a", 0.2888, 0.0671, 0.2767], ["Cr", "2a", 0.6168, 0.3927, 0.9928], ["Cr", "2a", 0.6351, 0.072, 0.232], ["Cr", "2a", 0.9438, 0.4296, 0.3686], ["O", "2a", 0.0912, 0.4401, 0.8872], ["O", "2a", 0.1481, 0.0683, 0.7414], ["O", "2a", 0.2729, 0.238, 0.1739], ["O", "2a", 0.2923, 0.1225, 0.4427], ["O", "2a", 0.467, 0.0479, 0.74], ["O", "2a", 0.4649, 0.3981, 0.8913], ["O", "2a", 0.5982, 0.4704, 0.6179], ["O", "2a", 0.6375, 0.2159, 0.3544], ["O", "2a", 0.6393, 0.1753, 0.0636], ["O", "2a", 0.7793, 0.0558, 0.7544], ["O", "2a", 0.7763, 0.4345, 0.8991], ["O", "2a", 0.9295, 0.3511, 0.208], ["O", "2a", 0.9626, 0.2727, 0.4841]], "relaxed_in": "r²SCAN", "starting_structure": "a measured one from the Crystallography Open Database"}, "ground_state": {"method": "r²SCAN", "program": "our DFT code", "energy_above_hull_meV_per_atom": 22, "magnetic_order": "none"}, "notes_on_the_results": {"notes": ["The highest energy at which K 3p holds most of the states is −10.38 eV, and the next band begins 5.10 eV above that."]}, "run_times": {"this_property": ["Our DFT code, r²SCAN single point with density of states (38 atoms, 36 k-points, 336-point k-mesh for the density of states): 4.8 min on 16 vCPUs (AMD EPYC)."]}}